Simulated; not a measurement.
{"formula": "La2WO6", "space_group": "Pmn2_1", "property": "lattice thermal conductivity", "of": {"temperature_K": 300}, "method": {"name": "the phonons' Boltzmann equation with three-phonon, four-phonon and isotope scattering, and wave-like tunnelling between branches, on forces from r²SCAN", "program": "The DFT code, phono3py 4.13 and FourPhonon 1.3, with our own scripts for the force constants", "known_error": "In our test of r²SCAN near 300 K on 44 crystals that are bonded in three dimensions, it lay typically 13% above single crystals' measured values and 50% above polycrystals', and one in ten was off by a factor of 2."}, "notes": ["The conductivity is a mean over directions, for the perfect lattice as it is at 0 K, whether or not that survives to this temperature.", "The force constants were fitted to the forces in 70 randomly displaced supercells, with Born charges found by perturbation theory with r²SCAN.", "The strongest bonds set the cubic forces' share, which says little of a loosely held atom.", "The carriers' medians are weighted by the heat that each mode carries, and that of the free path needn't be the product of the other two. These medians follow whichever modes still carry the heat, so more scattering can raise them.", "Branches are counted from the lowest at each wavevector.", "The phonons' mesh has 63 wavevectors, and a listed mode's share of the heat is that of all its equivalent wavevectors together. The modes nearest Γ also stand for the longer waves that the mesh misses, so their shares, and those of the lowest frequencies, depend on the mesh.", "Tunnelling between branches is in the conductivity, and is left out of the shares of the heat and of the medians.", "The grains' walls are taken to scatter every phonon. The values by axis within one grain have the bulk crystal's tunnelling.", "An element's sites are numbered in the order in which the structure lists them.", "Wavevectors q are in the reciprocal axes of the conventional cell.", "The values leave out spin–orbit coupling.", "The remaining notes are on the crystal's structure and ground state.", "A real form can lie above another if it is made at high pressure or temperature. DFT can also misrank two forms, as r²SCAN puts rutile above anatase, and hcp Co above bcc.", "In a wide-gap oxide of Ti, V, Nb, Ta, Mo or W, the gap in r²SCAN is typically 0 to 15% below the measured edge of absorption, by our tests."], "values": {"conductivity_W_per_m_K": 1.5, "conductivity_by_axis_W_per_m_K": {"a": 1.8, "b": 1.1, "c": 1.6}, "isotopically_pure_conductivity_W_per_m_K": 1.5, "conductivity_in_100_nm_grains_W_per_m_K": 1.2, "conductivity_by_axis_within_one_100_nm_grain_W_per_m_K": {"a": 1.4, "b": 0.98, "c": 1.4}, "frequency_below_which_heat_is_carried_in_100_nm_grains_cm-1": {"50%": 41, "90%": 172}, "percent_of_heat_by_the_lowest_three_branches_in_100_nm_grains": 51, "lattice_thermal_diffusivity_mm2_per_s": 0.69, "isochoric_heat_capacity_MJ_per_m3_K": 2.17, "heat_carriers": {"median_free_path_nm": 23, "median_speed_km_per_s": 2.0, "median_lifetime_ps": 10, "percent_of_heat_capacity_that_carries_half_the_heat": 0.45}, "frequency_below_which_heat_is_carried_cm-1": {"50%": 36, "90%": 119}, "percent_of_heat_by_frequency_cm-1": {"0 to 50": 67, "50 to 100": 22, "100 to 150": 3, "150 to 200": 2, "200 to 250": 1, "250 to 300": 1, "over 300": 5}, "percent_of_heat_by_branch": {"1": 22, "2": 28, "3": 7, "4": 16, "5": 3, "6": 2, "7 to 162": 23}, "modes_that_carry_the_most_heat": [{"branch": 4, "at": "q = (1/3, 0, 0)", "equivalent_wavevectors": 2, "frequency_cm-1": 35, "speed_km_per_s": 4.8, "lifetime_ps": 18, "percent_of_heat": 8.2}, {"branch": 1, "at": "q = (1/3, 0, 0)", "equivalent_wavevectors": 2, "frequency_cm-1": 16, "speed_km_per_s": 2.4, "lifetime_ps": 59, "percent_of_heat": 7.2}, {"branch": 2, "at": "q = (1/3, 0, 1/7)", "equivalent_wavevectors": 4, "frequency_cm-1": 30, "speed_km_per_s": 2.5, "lifetime_ps": 24, "percent_of_heat": 6.8}, {"branch": 2, "at": "q = (1/3, 0, 0)", "equivalent_wavevectors": 2, "frequency_cm-1": 20, "speed_km_per_s": 2.9, "lifetime_ps": 34, "percent_of_heat": 5.8}, {"branch": 2, "at": "q = (1/3, 1/3, 0)", "equivalent_wavevectors": 4, "frequency_cm-1": 36, "speed_km_per_s": 2.3, "lifetime_ps": 13, "percent_of_heat": 4.9}, {"branch": 2, "at": "q = (0, 0, 1/7)", "equivalent_wavevectors": 2, "frequency_cm-1": 26, "speed_km_per_s": 2.9, "lifetime_ps": 18, "percent_of_heat": 4.1}, {"branch": 7, "at": "q = (1/3, 0, 1/7)", "equivalent_wavevectors": 4, "frequency_cm-1": 57, "speed_km_per_s": 4.1, "lifetime_ps": 4.5, "percent_of_heat": 3.5}, {"branch": 1, "at": "q = (1/3, 1/3, 0)", "equivalent_wavevectors": 4, "frequency_cm-1": 34, "speed_km_per_s": 2.0, "lifetime_ps": 11, "percent_of_heat": 3.0}], "heat_capacity_weighted_anharmonic_linewidth_percent_of_frequency": 3.8, "cubic_forces_at_classical_thermal_displacements_percent_of_harmonic": 14, "four_phonon_percent_of_heat_carrying_phonons_scattering": 9, "tunnelling_percent_of_conductivity": 35}, "structure": {"cell": {"a": 16.578, "b": 8.89, "c": 5.529}, "sites": [["La", "2a", 0, 0.0371, 0], ["La", "2a", 0, 0.7106, 0.4158], ["La", "4b", 0.1598, 0.0059, 0.5065], ["La", "4b", 0.1811, 0.3411, 0.0371], ["W", "2a", 0, 0.2492, 0.5205], ["W", "4b", 0.1682, 0.7299, 0.989], ["O", "2a", 0, 0.0077, 0.5414], ["O", "2a", 0, 0.4482, 0.5373], ["O", "4b", 0.0794, 0.2117, 0.2743], ["O", "4b", 0.0837, 0.2139, 0.7565], ["O", "4b", 0.0957, 0.874, 0.17], ["O", "4b", 0.0996, 0.7709, 0.7283], ["O", "4b", 0.1108, 0.5828, 0.1494], ["O", "4b", 0.2296, 0.572, 0.8593], ["O", "4b", 0.2416, 0.798, 0.231], ["O", "4b", 0.2449, 0.8608, 0.7701]], "relaxed_in": "r²SCAN", "starting_structure": "a measured one from the Crystallography Open Database"}, "ground_state": {"method": "r²SCAN", "program": "dft", "energy_above_hull_meV_per_atom": 7, "magnetic_order": "none"}, "notes_on_the_results": {"notes": ["The conductivity would be 8% higher without four-phonon scattering, and unchanged in the relaxation-time approximation.", "Our own correction for the longest sound waves, which phono3py's mesh samples poorly, gives 12% of the conductivity.", "Tunnelling isn't calculated again for the mean values without four-phonon scattering, with one isotope of each element and in grains, but is held at 0.52 W/(m K).", "By the fitted force constants, the lowest optical mode at Γ is 44 cm⁻¹, moving the atoms mostly along b, with 58% of its kinetic energy on La (32% on La1 and 11% on La2), 29% on W (21% on W1) and 14% on O; and the lowest mode of the waves that double the cell, at q = (1/2, 0, 0), is 24 cm⁻¹, moving the atoms mostly along b, with 50% of its kinetic energy on La (17% on La3 and 16% on La4), 34% on W (22% on W2 and 12% on W1) and 16% on O. Under 40 cm⁻¹ the fit can be off by tens of cm⁻¹, and can hide a weak instability.", "A separate calculation of its harmonic spectrum, by frozen waves, found no imaginary mode at its own wavevectors.", "The remaining notes are on the crystal's structure and ground state.", "The crystal lies 7 meV per atom above another structure of this formula, one from the Materials Project in space group P2_12_12_1."]}, "run_times": {"this_property": ["Drawing of randomly displaced supercells: 8 s on 4 vCPUs (AMD EPYC).", "r²SCAN single point, 74 runs: from 25 s (162 atoms, 2 k-points) to 2.2 min (270 atoms, 3 k-points) on 16 vCPUs, summing to 76 min.", "r²SCAN DFPT permittivity and Born charges with their ground state (54 atoms, 12 k-points, further k-points of its own for the field's response): 2.1 min on 16 vCPUs (AMD EPYC).", "phono3py and FourPhonon, phonon Boltzmann transport with three-phonon scattering and randomly sampled four-phonon processes, after a fit of force constants to given forces (54 atoms, 63 three-phonon q-points): 27 min on 16 vCPUs (Intel Xeon).", "Together these used 28 vCPU-hours."]}}